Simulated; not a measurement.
{"material": "amorphous SiO₂/largely crystalline HfO₂ with an oxide layer of 75% Ce and 25% Tc", "family": "dipole layers between amorphous silica and largely crystalline hafnia", "design": {"dopant": "Ce", "codopant": "Tc", "share": 25}, "added_cations_1e14_per_cm2": {"Ce": 5.44, "Tc": 1.81}, "method": "Learned potentials made this structure. NEP89 quenched the two films, and PET-MAD relaxed them, and then, with every mass set to 25 u, melted the middle of the stack at 5000 K, held it at 3200 K for 4.5 ps, cooled it to 1400 K in 9 ps and then to 100 K, and relaxed it. r²SCAN at 500 eV (PAW, Γ point, dipole correction) then relaxed it for up to 12 steps, towards 0.12 eV/Å. Atoms tagged 0 stayed where the potentials put them, and those tagged 2 moved as one body. The undoped stacks' and crystalline oxides' values were calculated beforehand in the DFT code, with the same PAW files. A threshold shift is the vacuum step of a blank, which is the same stack with a layer of HfO₂, less this stack's. In trials with Tc alone, no chain of bonds joined the silica to the hafnia in 8 of 11 cells. The shift of such a cell is that of two separate faces with the oxide between them, and not of a bonded gate stack.", "check_against_measurements": "This method missed its check: for six elements, differences between mean shifts were 0.32 V off, where 0.25 was allowed and predicting no change gives 0.44. That supports a large change's direction, and not its size. The other quantities are unchecked. No measured shift was compared for Ce. No measured shift was compared for Tc.", "limits": "There is no silicon channel, gate metal or fixed charge, and the layer was put at the interface by hand. The potentials have no explicit long-range electrostatics. PET-MAD's energies favour large dipoles more than r²SCAN's do, so it probably exaggerates differences between layers. The slab's free faces can set its gap. The melt's height is fixed by an assumed volume for each oxide, which the added thickness mostly repeats.", "note": "This is one small glass. Its step scatters from glass to glass by 0.6 to 1.2 V, depending on the layer, so only the mean of many is a prediction. A state's shares are as the DFT code divides it among the atoms, and another division would give other shares.", "zero_of_the_shifts": "The blank only adds HfO₂ to HfO₂, which should shift nothing, yet its vacuum step lies 0.26 ± 0.05 V from that of the stack with no layer, for an unknown cause. So the zero of these shifts is unsure by about that much, and those from the blank were mostly more negative than the measured ones.", "threshold_shift_of_all_cells_V": {"mean": -0.52, "standard_error": 0.061, "cells": 114, "mean_from_the_stack_with_no_layer": -0.253}, "r2SCAN": {"vacuum_step_hafnia_less_silica_eV": -0.138, "slab_gap_eV": 1.05, "highest_filled_state_shares": {"Si": 0.0, "O": 0.95, "Hf": 0.05, "Ce": 0.0, "Tc": 0.0}, "lowest_empty_state_shares": {"Si": 0.0, "O": 0.05, "Hf": 0.0, "Ce": 0.94, "Tc": 0.01}, "threshold_shift_V": -1.389, "largest_force_left_eV_per_angstrom": 0.064, "dopants": {"Ce": {"effective_coordination_number": 5.3, "oxygen_bond_angstrom": 2.252, "share_of_its_oxygens_on_Si": 0.33, "share_of_its_oxygens_on_Hf": 0.48}, "Tc": {"effective_coordination_number": 3.92, "oxygen_bond_angstrom": 1.707, "share_of_its_oxygens_on_Si": 0.12, "share_of_its_oxygens_on_Hf": 0.12}}, "Si_O_Si_bridges": 44, "oxygens_on_one_Si": 8, "O_O_bonds": 0}, "structure_from_the_learned_potentials": {"cell_angstrom": [10.5, 10.5, 30.0], "elements": "Si Si O O Si O Si O Si Si O O O O O O Si O O Si O O Si O O O O O Si O O O O Si O O Si Si O O Si O Si Si O O Si Si O O O O O O Si O O O O O O O Si O O Si O Si Si O O Si O O O Hf Hf O Hf Hf O Hf Hf O O O O O O Hf O O O O O O O O O Hf Hf O O O Hf Hf O O O Hf O O O O Hf O Hf O O Hf Hf O Hf Hf Hf Hf O O O O O Hf O Hf O O O O O Hf O O O Hf O O Ce O Ce Ce O O O O O O O O O O O Tc O O Ce O O Ce Tc O Ce", "tags": "101011110001111000100001101100000001100111100011101010011100011000010001112212221112122122111221222121121112122221211122121121211122221121211122111111111111111111111111111", "positions_angstrom": [[0.43, 4.041, 11.637], [3.743, 7.962, 6.11], [5.339, 2.857, 16.028], [6.683, 7.696, 8.005], [9.72, 5.962, 13.66], [1.07, 7.452, 9.557], [7.263, 8.375, 10.631], [2.717, 5.612, 9.12], [7.82, 4.75, 7.164], [2.595, 2.684, 7.44], [5.491, 1.182, 6.277], [2.145, 10.04, 11.763], [2.747, 0.387, 15.761], [4.515, 9.48, 12.895], [6.576, 9.647, 9.874], [7.615, 5.301, 8.682], [2.109, 6.927, 8.42], [10.08, 1.79, 8.276], [6.378, 7.008, 10.386], [6.416, 6.373, 8.89], [4.412, 10.348, 8.239], [3.906, 3.559, 7.759], [4.159, 0.345, 6.702], [8.089, 9.521, 14.402], [7.38, 8.76, 12.208], [9.396, 4.462, 7.0], [4.48, 4.11, 13.197], [4.504, 0.548, 10.745], [6.806, 7.455, 6.394], [1.114, 6.364, 7.288], [6.284, 1.548, 8.773], [2.072, 2.208, 8.876], [2.573, 7.153, 5.258], [4.028, 4.717, 8.88], [5.128, 5.672, 8.227], [0.138, 3.71, 10.073], [10.163, 8.279, 9.48], [6.64, 1.864, 7.208], [7.368, 5.939, 6.138], [2.039, 3.957, 11.867], [0.629, 10.341, 11.283], [10.219, 5.354, 12.187], [8.811, 8.954, 13.083], [9.496, 8.738, 6.466], [3.752, 9.564, 5.81], [1.523, 3.654, 6.766], [3.663, 0.127, 12.118], [0.564, 2.244, 9.475], [4.311, 4.286, 10.452], [0.493, 5.216, 5.07], [8.42, 5.21, 14.264], [6.892, 3.44, 6.931], [0.591, 1.392, 10.84], [9.544, 8.254, 8.027], [1.056, 6.641, 5.696], [8.831, 7.953, 10.348], [9.479, 7.522, 13.301], [0.215, 9.729, 9.852], [3.296, 7.754, 7.675], [2.926, 1.389, 6.549], [8.011, 1.134, 6.81], [9.901, 9.901, 12.283], [3.544, 4.583, 11.87], [10.473, 7.84, 5.513], [5.292, 7.533, 5.778], [9.605, 1.288, 6.782], [10.063, 10.273, 6.4], [5.448, 0.271, 9.45], [0.107, 3.94, 6.062], [7.954, 8.522, 5.924], [10.096, 2.412, 5.674], [4.221, 5.67, 13.968], [1.466, 9.164, 17.434], [5.395, 0.357, 15.234], [1.982, 4.201, 23.113], [8.702, 0.7, 24.494], [7.193, 2.54, 19.594], [4.7, 7.706, 22.919], [3.455, 0.702, 24.504], [6.116, 2.452, 23.394], [2.135, 6.363, 17.44], [1.802, 9.441, 19.663], [6.136, 0.999, 17.056], [9.952, 4.204, 22.908], [0.608, 2.488, 21.17], [9.951, 0.703, 22.912], [4.751, 2.456, 24.87], [5.836, 9.503, 20.988], [4.701, 0.706, 22.916], [0.868, 5.952, 23.394], [1.656, 8.578, 14.725], [0.695, 4.4, 19.152], [8.623, 2.493, 21.044], [9.95, 7.704, 22.909], [1.981, 7.704, 23.114], [3.472, 1.43, 13.071], [9.999, 2.455, 24.868], [7.559, 9.453, 24.918], [7.558, 5.948, 24.923], [7.171, 9.288, 19.376], [6.116, 9.452, 23.396], [1.118, 3.049, 14.74], [8.275, 7.607, 19.197], [2.308, 2.453, 24.93], [9.654, 7.66, 20.819], [9.638, 0.672, 20.795], [3.369, 2.553, 20.742], [2.309, 9.453, 24.929], [0.595, 9.481, 21.307], [3.453, 7.702, 24.506], [7.23, 0.702, 23.103], [4.701, 4.21, 22.919], [1.981, 0.702, 23.116], [3.298, 6.018, 21.154], [0.868, 2.452, 23.398], [5.864, 2.374, 21.268], [7.149, 5.888, 19.577], [5.873, 5.995, 21.262], [10.0, 9.449, 24.869], [8.704, 7.699, 24.495], [9.799, 4.203, 20.752], [7.557, 2.45, 24.917], [4.438, 0.762, 20.696], [4.452, 7.751, 20.817], [0.867, 9.452, 23.397], [1.877, 6.086, 19.639], [7.231, 4.202, 23.104], [5.896, 4.19, 19.419], [10.134, 2.838, 12.53], [3.048, 0.52, 19.126], [7.227, 7.7, 23.11], [3.453, 4.202, 24.505], [10.0, 5.95, 24.865], [8.704, 4.2, 24.493], [0.602, 5.905, 21.285], [8.593, 9.367, 21.0], [4.75, 5.953, 24.88], [0.367, 0.533, 14.29], [2.308, 5.953, 24.925], [4.465, 4.29, 20.79], [6.477, 5.725, 17.338], [0.455, 0.57, 19.259], [4.752, 9.455, 24.875], [6.114, 5.95, 23.402], [5.533, 1.181, 18.967], [8.07, 0.643, 19.421], [4.394, 6.269, 17.476], [3.447, 4.791, 18.983], [7.669, 4.258, 16.146], [5.917, 9.002, 14.424], [5.348, 6.71, 14.421], [9.558, 4.44, 16.719], [8.583, 5.915, 21.071], [8.797, 2.228, 14.96], [7.476, 2.38, 17.449], [8.386, 4.244, 19.217], [5.68, 7.475, 19.174], [3.307, 9.499, 21.101], [3.136, 7.769, 19.247], [0.585, 7.707, 19.426], [0.475, 5.854, 14.669], [10.29, 2.094, 14.165], [3.45, 6.093, 12.542], [3.449, 5.128, 15.31], [3.726, 2.464, 14.934], [4.008, 8.426, 16.259], [2.212, 2.921, 17.036], [1.849, 2.394, 19.106], [2.452, 9.228, 16.044], [6.757, 9.672, 17.423], [1.145, 4.831, 16.404]]}, "structure_after_r2SCAN": {"cell_angstrom": [10.5, 10.5, 30.0], "elements": "Si Si O O Si O Si O Si Si O O O O O O Si O O Si O O Si O O O O O Si O O O O Si O O Si Si O O Si O Si Si O O Si Si O O O O O O Si O O O O O O O Si O O Si O Si Si O O Si O O O Hf Hf O Hf Hf O Hf Hf O O O O O O Hf O O O O O O O O O Hf Hf O O O Hf Hf O O O Hf O O O O Hf O Hf O O Hf Hf O Hf Hf Hf Hf O O O O O Hf O Hf O O O O O Hf O O O Hf O O Ce O Ce Ce O O O O O O O O O O O Tc O O Ce O O Ce Tc O Ce", "tags": "101011110001111000100001101100000001100111100011101010011100011000010001112212221112122122111221222121121112122221211122121121211122221121211122111111111111111111111111111", "positions_angstrom": [[0.563, 4.382, 11.447], [3.743, 7.962, 6.11], [5.915, 3.299, 15.749], [6.683, 7.696, 8.005], [9.973, 6.178, 13.444], [1.083, 7.476, 9.548], [7.29, 8.405, 10.63], [2.714, 5.607, 9.119], [7.82, 4.75, 7.164], [2.595, 2.684, 7.44], [5.491, 1.182, 6.277], [2.194, 10.296, 11.711], [2.808, 0.654, 15.314], [4.522, 9.791, 12.94], [6.558, 9.652, 9.875], [7.615, 5.301, 8.682], [2.109, 6.927, 8.42], [10.08, 1.79, 8.276], [6.43, 7.021, 10.386], [6.416, 6.373, 8.89], [4.412, 10.348, 8.239], [3.906, 3.559, 7.759], [4.159, 0.345, 6.702], [8.183, 9.875, 14.262], [7.422, 8.825, 12.2], [9.396, 4.462, 7.0], [4.674, 4.385, 13.104], [4.547, 0.675, 10.704], [6.806, 7.455, 6.394], [1.114, 6.364, 7.288], [6.284, 1.548, 8.773], [2.072, 2.208, 8.876], [2.573, 7.153, 5.258], [4.028, 4.717, 8.88], [5.128, 5.672, 8.227], [0.252, 3.868, 9.937], [10.205, 8.349, 9.468], [6.64, 1.864, 7.208], [7.368, 5.939, 6.138], [2.147, 4.252, 11.776], [0.668, 10.473, 11.211], [10.356, 5.752, 11.864], [8.871, 9.123, 13.02], [9.496, 8.738, 6.466], [3.752, 9.564, 5.81], [1.523, 3.654, 6.766], [3.692, 0.412, 12.091], [0.557, 2.334, 9.446], [4.416, 4.332, 10.421], [0.493, 5.216, 5.07], [8.737, 5.316, 14.026], [6.892, 3.44, 6.931], [0.458, 1.524, 10.824], [9.544, 8.254, 8.027], [1.056, 6.641, 5.696], [8.871, 8.06, 10.346], [9.559, 7.739, 13.384], [0.33, 9.792, 9.782], [3.296, 7.754, 7.675], [2.926, 1.389, 6.549], [8.011, 1.134, 6.81], [9.937, 9.982, 12.151], [3.683, 4.785, 11.81], [10.473, 7.84, 5.513], [5.292, 7.533, 5.778], [9.605, 1.288, 6.782], [10.063, 10.273, 6.4], [5.454, 0.285, 9.437], [0.107, 3.94, 6.062], [7.954, 8.522, 5.924], [10.096, 2.412, 5.674], [4.484, 5.995, 13.783], [1.75, 9.635, 17.251], [5.508, 0.79, 15.209], [2.498, 4.679, 22.847], [9.217, 1.178, 24.229], [7.7, 3.004, 19.378], [5.216, 8.184, 22.653], [3.97, 1.18, 24.238], [6.631, 2.93, 23.128], [2.495, 6.847, 17.175], [2.294, 9.904, 19.423], [6.606, 1.436, 16.85], [10.468, 4.682, 22.643], [1.123, 2.963, 20.883], [10.467, 1.181, 22.646], [5.266, 2.934, 24.605], [6.326, 9.985, 20.721], [5.216, 1.184, 22.651], [1.384, 6.43, 23.128], [1.741, 8.717, 14.631], [1.227, 4.851, 18.853], [9.136, 2.97, 20.799], [10.465, 8.182, 22.644], [2.497, 8.182, 22.848], [3.597, 1.786, 12.928], [10.515, 2.933, 24.603], [8.075, 9.931, 24.652], [8.074, 6.426, 24.658], [7.67, 9.741, 19.138], [6.631, 9.93, 23.13], [1.403, 3.243, 14.687], [8.778, 8.07, 18.93], [2.824, 2.931, 24.664], [10.136, 8.119, 20.578], [10.13, 1.127, 20.552], [3.88, 3.049, 20.433], [2.825, 9.931, 24.663], [1.081, 9.966, 21.043], [3.969, 8.18, 24.24], [7.746, 1.18, 22.837], [5.216, 4.688, 22.653], [2.496, 1.18, 22.85], [3.787, 6.481, 20.865], [1.384, 2.93, 23.132], [6.361, 2.838, 21.007], [7.644, 6.363, 19.322], [6.37, 6.47, 20.989], [10.516, 9.927, 24.603], [9.22, 8.177, 24.23], [10.309, 4.673, 20.486], [8.073, 2.928, 24.652], [4.934, 1.227, 20.464], [4.942, 8.222, 20.557], [1.383, 9.93, 23.132], [2.347, 6.568, 19.362], [7.747, 4.68, 22.838], [6.402, 4.646, 19.152], [10.27, 3.283, 12.451], [3.548, 0.969, 18.873], [7.743, 8.178, 22.845], [3.969, 4.68, 24.239], [10.515, 6.428, 24.6], [9.219, 4.678, 24.228], [1.094, 6.361, 21.005], [9.069, 9.821, 20.753], [5.266, 6.431, 24.615], [0.554, 0.865, 13.824], [2.823, 6.431, 24.659], [4.981, 4.774, 20.537], [6.919, 6.233, 17.07], [0.949, 1.04, 19.009], [5.268, 9.933, 24.609], [6.629, 6.428, 23.136], [6.021, 1.641, 18.725], [8.568, 1.1, 19.184], [4.822, 6.748, 17.223], [3.994, 5.347, 18.664], [8.034, 4.617, 16.01], [6.04, 9.368, 14.353], [5.611, 7.059, 14.192], [10.031, 4.782, 16.434], [9.07, 6.373, 20.81], [9.138, 2.452, 14.921], [7.984, 2.793, 17.259], [8.887, 4.712, 18.942], [6.178, 7.955, 18.923], [3.795, 9.957, 20.855], [3.628, 8.245, 18.959], [1.078, 8.175, 19.201], [0.83, 5.986, 14.285], [10.559, 2.444, 14.003], [3.677, 6.348, 12.359], [3.769, 5.538, 15.17], [4.104, 2.744, 14.894], [4.259, 8.848, 16.01], [2.865, 3.291, 16.715], [2.335, 2.805, 18.867], [2.625, 9.53, 15.796], [7.224, 10.118, 17.168], [1.55, 5.249, 16.185]]}, "run_times": ["melt and quench of 2 cells with the learned potential PET-MAD, 64 runs (171 atoms): 2,659 to 7,281 s each on 4 vCPUs (AMD EPYC, Intel Xeon).", "r²SCAN relaxation, 127 runs (171 atoms): 703 to 15,956 s each on 16 vCPUs (AMD EPYC, Intel Xeon).", "HSE06 single point, 4 runs (171 atoms): 905 to 3,491 s each on 16 vCPUs (AMD EPYC, Intel Xeon).", "r²SCAN relaxation, with no result as it passed its time limit: 21,604 s on 16 vCPUs (AMD EPYC)."]}